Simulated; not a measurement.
{"formula": "WIr3", "space_group": "P6_3/mmc", "property": "surface energy and work function", "of": {"face": "(0 0 0 1)", "termination": "WIr3, with WIr3 at 2.20 Å beneath it as cut"}, "method": {"name": "r²SCAN on a slab", "program": "dft", "known_error": "In our r²SCAN tests, work functions were 0.2 eV too low on average and up to 0.7 (37 faces of 16 crystals), and five elements' mean surface energies within 21% of measurement; compounds' are untested."}, "notes": ["The surface stress is rough: in our test on one face of a metal, it went from 0.8 to 1.9 N/m with the mesh and the thickness.", "The cut breaks 22.8 Ir–Ir (2.71 Å) and 22.8 W–Ir (2.72 Å) bonds per nm², for the two new faces together.", "The slab is bare and stoichiometric. A learned potential (PET-OMat) chose its cut and starting positions, from which r²SCAN relaxed it. A reconstruction may have been missed, and no other thickness was tried.", "The values leave out spin–orbit coupling."], "values": {"surface_energy_J_per_m2": 2.78, "work_function_eV": 5.42, "tensile_surface_stress_averaged_over_directions_N_per_m": 4.9, "outer_atoms_move_out_from_slab_middle_A": {"W": -0.11, "Ir": -0.04}}, "structure": {"cell": {"a": 5.507, "c": 4.399}, "sites": [["W", "2c", "1/3", "2/3", 0.25], ["Ir", "6h", 0.8336, 0.6672, 0.25]], "relaxed_in": "r²SCAN", "starting_structure": "a measured one from the Crystallography Open Database", "slab": {"atoms": 24, "thickness_A": 13.2, "surface_cell": {"a": 5.51, "b": 5.51, "gamma": 120.0}}}, "ground_state": {"method": "r²SCAN", "program": "dft", "energy_above_hull_meV_per_atom": 0, "magnetic_order": "none"}, "run_times": {"this_property": ["The learned potential PET-OMat, first guess at the structure, which DFT may not use (8 atoms): 9 s on 4 vCPUs (AMD EPYC).", "The learned potential PET-OMat, screening and relaxations of candidate slabs, 3 runs (at most 112 atoms): from 29 s (1 face) to 76 s (12 faces) on 16 vCPUs, summing to 2.4 min.", "r²SCAN relaxation in a fixed cell, 4 runs (cell with vacuum): from 25 s (24 atoms, 49 k-points, 4 steps) to 4.4 min (32 atoms, 49 k-points, 5 steps) on 16 vCPUs, summing to 10 min.", "r²SCAN single point, 4 runs (cell with vacuum): from 26 s (24 atoms, 100 k-points) to 56 s (24 atoms, 130 k-points) on 16 vCPUs, summing to 2.9 min.", "r²SCAN single point, 3 runs (8 atoms): from 12 s (1,500 k-points) to 72 s (2,100 k-points) on 4 vCPUs (Intel Xeon), summing to 2.4 min.", "Together these used 4.3 vCPU-hours.", "These runs were for 4 cuts of its faces together."]}}